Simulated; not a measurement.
{"formula": "K2Ge(IO3)6", "space_group": "R-3", "property": "point defect", "of": {"defect": "Ba on K's site"}, "method": {"name": "r²SCAN supercell at one k-point, searched from several starting structures in PBEsol, corrected for its size, and set against HSE06's band edges", "program": "VASP 6.6.1, with our DFT code for the band edges and the permittivity, and pydefect 0.10.1 for the correction"}, "notes": ["Charges from +1 to −1 were calculated, in a supercell of 54 atoms whose images lie 10.0 Å apart. There, at one mean-value k-point, away from Γ, VASP relaxed twelve defect structures with PBEsol, and then, with r²SCAN, the best at each charge that the defect held. A relaxation stops, often at its first step in the second functional, once it is predicted to gain under 4 meV more in the first or 8 meV in the second, and that gain is counted. One that runs out of steps may have up to 50 meV left. The size correction (after Kumagai and Oba) uses a static permittivity of 11.4 to 13.1 by axis.", "This Ba has its usual valence at a charge of +1, so at −1 the last electrons may be trapped on the host's atoms beside it. Only the nearest neighbours are listed, so longer bonds may be left out. HSE06 often makes so wide a gap too narrow, by a few tenths of an eV or, in the widest, by over 2 eV, so levels may lie further from one edge or both than is given, and one just inside the true gap may be missed. The edges' error also passes into the formation energies of charged states, and of those with a shallow or localised carrier.", "The remaining notes are on the crystal's structure and ground state.", "The gap in r²SCAN is typically 20 to 30% too narrow, by our tests."], "caution": "Some of these results are doubtful; see the notes after them.", "structure": {"cell": {"a": 11.167, "c": 11.394}, "sites": [["K", "6c", 0, 0, 0.3244], ["Ge", "3a", 0, 0, 0], ["I", "18f", 0.0208, 0.4104, 0.7742], ["O", "18f", 0.0532, 0.5716, 0.3611], ["O", "18f", 0.0641, 0.5362, 0.1205], ["O", "18f", 0.0794, 0.1556, 0.1013]], "relaxed_in": "r²SCAN", "starting_structure": "a measured one from the Crystallography Open Database"}, "values": {"host_band_gap_eV": 4.53, "stable_charges": [1], "further_charges_may_be_stable": true, "transition_levels": [], "formation_energy_with_fermi_level_at_valence_band_top_eV": {"+1": -1.51}, "formation_energy_with_fermi_level_in_mid_gap_eV": 0.75, "growth_for_these_energies": {"chemical_potentials_from_elements_at_0_K_eV": {"Ba": -8.2, "K": -3.94}, "in_equilibrium_with": ["solid GeO₂ from the Materials Project", "solid Ba(IO₃)₂ from the Materials Project", "solid KIO₃ from the Materials Project"]}}, "ground_state": {"method": "r²SCAN", "program": "our DFT code", "energy_above_hull_meV_per_atom": 0, "magnetic_order": "none"}, "notes_on_the_results": {"notes": ["Aligned by the mean electrostatic potential, HSE06's valence-band top lies 0.61 eV below r²SCAN's, and its conduction-band bottom 0.28 eV above r²SCAN's, whose gap is 3.64 eV with the supercell's settings. These values leave out spin–orbit coupling, which narrows the ground state's gap by 0.05 eV. Unless it is said below, a deep level stays put while those edges move, so its depth changes by that edge's shift.", "At a charge of +1, it has 9 O at 2.73 to 2.98 Å, where K had 9 O at 2.76 to 2.99 Å. At a charge of −1, it has 10 O at 2.67 to 3.17 Å, where K had 9 O at 2.76 to 2.99 Å, and one O atom has moved 1.2 Å off its site.", "By these energies the crystal can't form from I₂ and O₂ at 1000 K and 1 bar (−1.06 eV for I and −1.10 eV for O), so the growth that needs the least of those gases is taken, whether or not it is the best.", "The following capture's numbers are only for information, and aren't settled, since the energy of one of its two charges isn't. At a charge of 0 the defect can capture a hole from the valence-band top, which frees 3.37 eV. The atoms then move, by 3.9 amu^½ Å in mass-weighted distance, and give 2.05 eV to phonons, so the emission peaks at 1.33 eV. Of that relaxation, 0.38 eV is the correction for the cell's size, mostly for the ions' polarisation beyond it. The motion and its forces are only those within the cell. By the forces that set off that motion, the phonons' mean energy is 42 meV, and so the Huang–Rhys factor is 49. That makes the band 0.69 eV wide at half its height in the cold, and 0.84 eV at 300 K. The two states' parabolas cross 0.22 eV up, which is the classical barrier to capture without light. Any error in HSE06's gap passes into these energies. This capture is at the level (+1/0), 3.37 eV above the valence-band top and 1.15 eV below the conduction-band bottom. That isn't among the levels above, since the state at a charge of 0 misses being stable by 0.16 eV where it comes nearest. In that state the electron traps itself. 42% of its orbital is on one I, with 31% in all on two O nearby. The I's 4 bonds to O, of 1.80 to 2.47 Å, lengthen by between 0.01 and 0.44 Å. The I moves 0.19 Å relative to those neighbours. Two other bonds of 2.46 Å, each between one I and one O, shorten by between 0.18 and 0.48 Å.", "At a charge of −1, but for the move of the conduction-band bottom to HSE06's, electrons are bound hardly more deeply than in the perfect crystal, if at all, and may lie on the host. So that charge isn't counted. Whether a charge more negative than +1 is stable isn't known, since that turns on an energy that this method can't give.", "These numbers aren't settled, and are only for information. With the Fermi level at the valence-band top, the formation energy came out at 1.86 eV at a charge of 0 and 4.92 eV at −1. Counted from the valence-band top, the runs put the level (+1/−1) at 3.21 eV.", "With the Fermi level less than 1.51 eV above the valence-band top its energy is below zero, so it would form until it had pushed the Fermi level back."], "on_the_method": {"known_error": "Twenty donors' levels were 0.15 eV from measured ones on average, but the seven deeper than 0.1 eV were 0.4 off and the worst 1.4; formation energies were 0.5 eV off for Schottky and Frenkel pairs, nearly all in halides, and a like calculation of neutral oxygen vacancies was 0.8 eV off."}}, "run_times": {"this_property": ["Our DFT code, HSE06 single point with band energies (27 atoms, 3×3×3 k-mesh, bands at 2 k-points): 2.0 min on 16 vCPUs (Intel Xeon).", "Our DFT code, r²SCAN single point with band energies (27 atoms, 54 k-points, bands at 4 k-points): 11 s on 16 vCPUs (Intel Xeon).", "Our DFT code, r²SCAN DFPT Γ-point phonons, permittivity and Born charges with their ground state (27 atoms, 3×3×3 k-mesh, further k-points of its own for the field's response): 81 s on 16 vCPUs (Intel Xeon).", "pydefect, finite-size charge corrections, 18 runs: 1 to 3 s each on 4 vCPUs (AMD EPYC), summing to 36 s.", "Its runs, timed or not, include those on the perfect crystal, and any on an element, but not those behind its hull of competing phases."]}}